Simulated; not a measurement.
{"formula": "FeNiRhGa", "space_group": "F-43m", "property": "Bader charges", "method": {"name": "r²SCAN, with Bader's analysis of the density", "program": "our DFT code", "known_error": "In our tests on over 100 crystals, our DFT code's and VASP's mean charges of an element differed by 0.01 e in the median, and by about 0.3 e at most, in perchlorates, where our DFT code's match a calculation with all the electrons."}, "notes": ["A Bader charge is not an oxidation state: in a salt it's usually smaller, and in an alloy it also counts how the atoms share the space.", "Our own script averages the atoms' charges, and gives any maximum of the density on a bond between two like atoms of a non-metal or metalloid to those atoms.", "Electrons between the atoms, as in an electride, count as an atom's unless the density has a maximum there.", "The remaining notes are on the crystal's structure and ground state.", "r²SCAN puts the magnetic metals Cr, Fe and Co too low in energy beside many of their compounds, so one that has been made can seem unstable, most of all where that element is among its competing phases.", "r²SCAN can give a metal moments that are too large, or that the real one lacks, and can choose the wrong order."], "values": {"mean_charges_e": {"Fe": 0.61, "Ni": -0.2, "Rh": -0.83, "Ga": 0.42}, "mean_basin_volumes_Å3": {"Fe": 10.4, "Ni": 12.0, "Rh": 16.6, "Ga": 11.6}}, "structure": {"cell": {"a": 5.871}, "sites": [["Fe", "4a", 0, 0, 0], ["Ni", "4c", 0.25, 0.25, 0.25], ["Rh", "4d", 0.75, 0.75, 0.75], ["Ga", "4b", 0.5, 0.5, 0.5]], "relaxed_in": "r²SCAN", "starting_structure": "a calculated one from the Open Quantum Materials Database"}, "ground_state": {"method": "r²SCAN", "program": "our DFT code", "energy_above_hull_meV_per_atom": 70, "magnetic_order": "ferromagnetic"}, "run_times": {"this_property": ["Our DFT code, r²SCAN single point with Bader charges (4 atoms, 16×16×16 k-mesh, spin-polarised): 68 s on 4 vCPUs (Intel Xeon)."]}}